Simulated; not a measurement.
{"formula": "Ba2InZrS5", "space_group": "Cmc2_1", "property": "orbital make-up of the electronic states", "method": {"name": "r²SCAN+rVV10, with Löwdin's projections of the states", "program": "our DFT code", "known_error": "In our tests on 61 crystals, our DFT code and VASP agreed within 0.05 eV on a centre and 1 point on a share nine times in ten, but another choice of orbitals often changes a share by 10 to 60% of itself, and typically moves a centre by 0.1 eV, or by 0.3 for an early metal's d and 0.7 for a metal's p."}, "notes": ["Our DFT code projects the states on free atoms' orbitals, made orthogonal by Löwdin's method, and our own script averages over energy, so counts and shares are approximate.", "A shell's centre is the mean energy of the middle 80% of its filled states, over all its element's atoms, and its marks are the means around their 10% and 90% points. Its count includes its share of the bonds, so a formally empty shell has one too.", "Energies are from the Fermi level, and states are counted down to −17 eV. A shell may have gaps between its marks, so its centre is a mean and needn't be a level. Weight in a distant band can pull a mark far out, and the centre too.", "Densities of states are of both spins, and are converged to about 5%, except beside narrow peaks and in dips. Those at the Fermi level are averaged over about 0.1 eV, so beside a steep edge they take in its tail.", "The rest of the states lies in shells that aren't named, such as most elements' outer s, or in no orbital, as between the atoms. Most metals' empty p shells aren't projected on, so their neighbours' counts and shares take in part of that weight.", "The empty d shell of Ba is projected on for the shares, and not for the counts.", "The d shell of Ba is wide enough to take in part of the neighbours' states, so its weight at the Fermi level can be too high.", "These states are calculated without spin–orbit coupling, which would split Ba 5p and In 5p.", "The remaining notes are on the crystal's structure and ground state.", "r²SCAN+rVV10 can give a metal moments that are too large, or that the real one lacks, and can choose the wrong order."], "structure": {"cell": {"a": 4.068, "b": 17.717, "c": 12.758}, "sites": [["Ba", "4a", 0, 0.1165, 0], ["Ba", "4a", 0, 0.1408, 0.3851], ["In", "4a", 0, 0.4532, 0.2435], ["Zr", "4a", 0, 0.2146, 0.6721], ["S", "4a", 0, 0.0549, 0.6334], ["S", "4a", 0, 0.2889, 0.0424], ["S", "4a", 0, 0.3145, 0.3112], ["S", "4a", 0, 0.3537, 0.6866], ["S", "4a", 0, 0.4926, 0.9157]], "relaxed_in": "r²SCAN+rVV10", "starting_structure": "a calculated one from the Alexandria database"}, "values": {"filled_shells": {"Ba 5p": {"electrons_per_atom": 6.0, "centre_eV": -14.08, "lower_mark_eV": -15.0, "upper_mark_eV": -12.9}, "In 5s": {"electrons_per_atom": 1.0, "centre_eV": -8.51, "lower_mark_eV": -15.0, "upper_mark_eV": -5.5}, "In 5p": {"electrons_per_atom": 1.6, "centre_eV": null, "lower_mark_eV": null, "upper_mark_eV": -4.1}, "Zr 4d": {"electrons_per_atom": 2.8, "centre_eV": null, "lower_mark_eV": null, "upper_mark_eV": -0.2}, "S 3p": {"electrons_per_atom": 5.0, "centre_eV": -4.19, "lower_mark_eV": -6.0, "upper_mark_eV": -3.0}}, "states_at_the_fermi_level_per_eV_per_atom": 0.16, "mean_states_per_eV_per_atom_in_ranges_from_the_fermi_level": {"−1.5 to 0 eV": 0.074, "−0.3 to 0 eV": 0.22, "0 to 0.3 eV": 0.12, "0 to 1.5 eV": 0.51}, "shares_at_the_fermi_level_percent": {"Zr 4d": 56, "S 3p": 17, "In 5s": 11, "Ba 5d": 6, "In 5p": 3, "the rest": 8}, "states_at_the_fermi_level_per_eV_per_atom_of_its_element": {"Ba 5d": 0.044, "In 5s": 0.17, "In 5p": 0.039, "Zr 4d": 0.82, "S 3p": 0.049}}, "ground_state": {"method": "r²SCAN+rVV10", "program": "our DFT code", "energy_above_hull_meV_per_atom": 87, "magnetic_order": "antiferromagnetic"}, "notes_on_the_results": {"notes": ["Part of In 5p lies far down, among the s bands, which pull its lower mark down to −14.8 eV, and can pull its centre too, which comes out at −8.03 eV, so neither is given as a value.", "Part of Zr 4d lies far down, among the s bands, which pull its lower mark down to −10.0 eV, and can pull its centre too, which comes out at −3.80 eV, so neither is given as a value.", "Within 1.5 eV of the Fermi level the density of states, per eV and atom and averaged over about 0.1 eV, is highest (0.88) at +1.00 eV. It stays above half of that from +0.68 to +1.48 eV. Unaveraged, it is under 0.002, as in a gap or a very light band, from about −2.62 to −0.82 eV."]}, "run_times": {"this_property": ["Our DFT code, r²SCAN+rVV10 single point with density of states, 2 runs (36 atoms, 60 k-points, 432-point k-mesh for the density of states, spin-polarised): 11 to 12 min each on 16 vCPUs (AMD EPYC).", "Of these, the runs added for the analysis of the shells (methods run: r²SCAN+rVV10) used 3.0 vCPU-hours.", "Of these, the runs added for the analysis of the Fermi level (methods run: r²SCAN+rVV10) used 3.3 vCPU-hours.", "A calculation may also rest on runs that weren't added for it."]}}